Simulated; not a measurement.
{"material": "Re₂P on InGaP₂(001)", "family": "metallic compounds on III–V and II–VI semiconductors", "design": {"semiconductor": "InGaP2", "face": "(001)", "contact": "Re2P"}, "name": "Re₂P on InGaP₂(001)", "semiconductor": "InGaP2", "semiconductor_face": "(001)", "contact": "Re2P", "contact_structure": "relaxed from COD 9009204", "contact_space_group": "Pnma", "spin": "none, so any magnetic order is left out", "terminating_element": null, "segregated_element": null, "method": "Periodic cells of alternating semiconductor and contact, each with two interfaces and its own orientation of the contact, which takes the strain. The learned potential PET-MAD chose each cell's endings and arrangement. Our DFT code then relaxed all but the semiconductor's middle in r²SCAN (PAW, 480 eV). A barrier joins r²SCAN's Fermi level to the bulk's HSE06 band edges through the electrostatic potential in that middle, with spin–orbit coupling in the valence edge. It and the interface energy are means of the cell's two interfaces. The interface energy is against the bulk semiconductor and the strained contact, whose strain energy is the learned potential's, at the chemical potentials given, which are in the middle of any range that is left free, and against the pure element for any added atoms. That with no reservoir has each cell at the potentials that favour it least, of those that the two crystals allow with the difference between the two mixed elements held as given. A relaxation has settled once its forces are under 0.12 eV/Å and the next step promises under 0.03 eV, or once they are under 0.35 eV/Å and two steps have gained under 0.03 eV.", "check_against_measurements": {"summary": "This method failed its comparison with measurements on such contacts. Against 47 published barriers of cleanly laid contacts on III–V crystals, nearly all pure metals and two on an antimony-covered face, it was 0.30 eV off (root mean square), and 0.19 eV too low on average. The difference between two contacts on one crystal was 0.22 eV off, which is worse than the 0.17 eV of predicting none, though the difference between two semiconductors under one metal did beat that. These compounds, the ordered alloys and interface energies are unchecked. So these values are this method's, and aren't known to be a real contact's.", "properties": {}}, "notes": ["every interface is clean and at 0 K; the search lets the outer 3 to 4 Å of each crystal mix, which for a reactive metal can take up most or all of the contact, as that may be only 11 Å thick", "the search is short and can miss the lowest arrangement, and the barriers have no image lowering or band bending", "the k-mesh is shifted to leave out the zone's centre, so states at a band's very edge aren't sampled; a negative barrier means that the Fermi level lies in the band, and its size is rough", "VASP supplied the band edges' small steps from the k-mesh to the true extrema, and the spin–orbit shift", "the two mixed elements' chemical potentials differ as the energies of formation of InP and GaP do, or as nearly as the contact allows", "InGaP₂ is an ordered crystal, which stands for the alloy with equal parts"], "caution": "Some of these results are doubtful; see the notes after them.", "electron_barrier_eV": 0.84, "hole_barrier_eV": 0.9, "hse06_band_gap_eV": 1.73, "interface_energy_J_per_m2": 1.3, "interface_energy_with_no_reservoir_J_per_m2": 1.48, "values_are": "means over the cells", "cells_without_a_result": 0, "barrier_standard_error_eV": 0.08, "barrier_standard_error_is": "from the 0.14 eV by which such a contact's cells usually scatter", "chemical_potentials_against_the_elements_eV": {"In": -0.35, "Ga": -0.64, "P": -0.35, "Re": -0.29}, "cells": [{"contact_face": "(101)", "contact_strains_percent": [-1.4, -3.9], "area_angstrom2": 64.1, "formula": "Ga16In16P60Re48", "electron_barrier_eV": 0.7, "hole_barrier_eV": 1.03, "interface_energy_J_per_m2": 1.17, "k_mesh": [6, 2, 1], "largest_force_eV_per_angstrom": 0.045, "relaxation_settled": true, "thickest_mixed_layer_angstrom": 0.0, "contact_atoms": 73, "contact_atoms_over_3.6_angstrom_from_the_semiconductors": 48, "structure_from_the_learned_potential": {"lattice_angstrom": [[4.002, 4.002, 0.0], [-8.004, 8.004, 0.0], [-1.459, -0.222, 39.113]], "species": ["Re", "Re", "Re", "Re", "Re", "Re", "Re", "Re", "Re", "Re", "P", "P", "Re", "Re", "P", "P", "P", "P", "P", "P", "In", "In", "In", "In", "P", "P", "P", "P", "Ga", "Ga", "Ga", "Ga", "P", "P", "P", "P", "In", "In", "In", "In", "P", "P", "P", "P", "Ga", "Ga", "Ga", "Ga", "P", "P", "P", "P", "In", "In", "In", "In", "P", "P", "P", "P", "Ga", "Ga", "Ga", "Ga", "P", "P", "P", "P", "In", "In", "In", "In", "P", "P", "P", "P", "Ga", "Ga", "Ga", "Ga", "P", "P", "P", "P", "P", "P", "Re", "Re", "P", "P", "Re", "Re", "Re", "Re", "Re", "Re", "Re", "Re", "Re", "Re", "Re", "Re", "P", "P", "Re", "Re", "P", "P", "P", "P", "Re", "Re", "P", "P", "Re", "Re", "Re", "Re", "Re", "Re", "Re", "Re", "Re", "Re", "Re", "Re", "P", "P", "Re", "Re", "P", "P", "P", "P", "Re", "Re", "P", "P", "Re", "Re"], "cartesian_positions_angstrom": [[-6.511, 8.531, -15.111], [-4.543, 10.505, -15.089], [-1.237, 1.238, -14.883], [0.765, 3.227, -14.844], [-3.496, 5.476, -14.438], [-1.453, 7.441, -14.381], [-2.072, 10.053, -13.976], [-4.081, 8.052, -13.876], [-2.99, 3.044, -13.557], [-1.043, 4.983, -13.528], [1.252, 4.757, -13.135], [-0.131, 2.117, -12.967], [-3.837, 11.78, -12.887], [-5.819, 9.812, -12.712], [-2.589, 6.517, -12.462], [-4.525, 4.573, -12.441], [-3.54, 9.558, -12.096], [-5.646, 7.554, -12.046], [-1.437, 3.375, -11.771], [2.299, 3.964, -11.42], [-1.975, 9.716, -9.934], [-5.997, 9.768, -9.888], [-2.107, 6.822, -9.9], [2.03, 5.969, -9.707], [-0.102, 6.015, -8.426], [-3.991, 6.03, -8.358], [-4.0, 10.014, -8.329], [0.066, 1.957, -8.274], [0.028, 8.019, -7.058], [-4.018, 8.01, -7.017], [-0.01, -0.042, -6.977], [0.003, 4.026, -7.044], [-1.985, 8.003, -5.738], [-6.005, 7.999, -5.702], [1.983, 4.011, -5.716], [-1.991, 3.997, -5.739], [-2.001, 6.003, -4.164], [-6.003, 6.003, -4.164], [2.001, 2.001, -4.164], [2.001, 6.003, -4.164], [0.0, 6.003, -2.616], [-4.002, 6.003, -2.616], [-4.002, 10.005, -2.616], [0.0, 2.001, -2.616], [0.0, 8.004, -1.308], [-4.002, 8.004, -1.308], [0.0, 0.0, -1.308], [0.0, 4.002, -1.308], [-2.001, 8.004, 0.0], [-6.003, 8.004, 0.0], [2.001, 4.002, 0.0], [-2.001, 4.002, 0.0], [-2.001, 6.003, 1.549], [-6.003, 6.003, 1.549], [2.001, 2.001, 1.549], [2.001, 6.003, 1.549], [0.0, 6.003, 3.098], [-4.002, 6.003, 3.098], [-4.002, 10.005, 3.098], [0.0, 2.001, 3.098], [0.0, 8.004, 4.406], [-4.002, 8.004, 4.406], [0.0, 0.0, 4.406], [0.0, 4.002, 4.406], [-2.013, 8.01, 5.756], [-5.998, 8.02, 5.743], [2.023, 3.974, 5.71], [-2.011, 3.978, 5.657], [1.978, 6.006, 7.199], [-2.079, 5.928, 7.228], [-5.927, 10.019, 7.313], [-5.986, 6.04, 7.317], [-0.03, 5.924, 8.711], [-0.025, 2.122, 8.753], [-4.002, 5.902, 8.902], [-3.957, 9.972, 8.967], [0.027, 0.115, 9.956], [-3.167, 7.853, 10.024], [-0.704, 7.828, 9.975], [-0.074, 4.056, 10.144], [2.088, 4.49, 11.408], [-6.551, 8.726, 11.779], [-2.256, 4.557, 11.991], [-0.301, 6.706, 12.091], [-5.313, 5.638, 12.436], [-3.375, 7.635, 12.437], [-0.039, 4.38, 12.752], [-2.092, 2.375, 12.88], [0.236, 2.056, 12.989], [2.86, 3.45, 13.148], [-4.915, 9.156, 13.54], [-6.848, 7.198, 13.581], [-1.818, 6.118, 13.868], [-3.824, 4.134, 13.985], [-2.447, 8.74, 14.384], [-4.403, 6.704, 14.424], [1.348, 2.954, 14.869], [-0.644, 0.953, 14.901], [0.633, 5.671, 15.093], [-1.349, 3.694, 15.12], [-4.134, 10.422, 15.824], [-6.117, 8.431, 15.794], [-5.704, 5.986, 16.221], [-3.678, 7.991, 16.232], [-1.086, 7.399, 16.398], [-3.08, 5.397, 16.431], [1.689, 4.621, 16.966], [-0.327, 2.634, 17.004], [-2.896, 3.205, 17.088], [-0.903, 5.229, 17.131], [-0.151, 0.458, 17.782], [1.845, 2.46, 17.778], [-3.596, 9.902, 18.085], [-5.591, 7.899, 18.08], [-5.106, 5.41, 18.396], [-3.105, 7.416, 18.405], [-1.891, 2.192, 18.992], [0.119, 4.199, 19.007], [-0.571, 6.885, 19.225], [-2.574, 4.879, 19.227], [-6.779, 7.083, 19.894], [-4.78, 9.084, 19.897], [2.542, 3.766, 20.13], [0.541, 1.771, 20.116], [-2.246, 8.554, 20.721], [-4.244, 6.548, 20.711], [-3.765, 4.07, 21.045], [-1.758, 6.068, 21.033], [0.806, 5.508, 21.35], [-1.195, 3.501, 21.345], [-4.463, 10.758, 22.039], [-6.435, 8.744, 21.983], [-1.019, 1.328, 22.116], [0.969, 3.342, 22.151], [-6.272, 6.573, 22.691], [-4.266, 8.565, 22.719], [-1.67, 7.958, 22.889], [-3.661, 5.99, 22.883], [-3.217, 3.543, 23.332], [-1.228, 5.531, 23.299]]}, "structure_relaxed_in_r2scan": {"lattice_angstrom": [[4.002, 4.002, 0.0], [-8.004, 8.004, 0.0], [-1.473, -0.315, 39.146]], "species": ["Re", "Re", "Re", "Re", "Re", "Re", "Re", "Re", "Re", "Re", "P", "P", "Re", "Re", "P", "P", "P", "P", "P", "P", "In", "In", "In", "In", "P", "P", "P", "P", "Ga", "Ga", "Ga", "Ga", "P", "P", "P", "P", "In", "In", "In", "In", "P", "P", "P", "P", "Ga", "Ga", "Ga", "Ga", "P", "P", "P", "P", "In", "In", "In", "In", "P", "P", "P", "P", "Ga", "Ga", "Ga", "Ga", "P", "P", "P", "P", "In", "In", "In", "In", "P", "P", "P", "P", "Ga", "Ga", "Ga", "Ga", "P", "P", "P", "P", "P", "P", "Re", "Re", "P", "P", "Re", "Re", "Re", "Re", "Re", "Re", "Re", "Re", "Re", "Re", "Re", "Re", "P", "P", "Re", "Re", "P", "P", "P", "P", "Re", "Re", "P", "P", "Re", "Re", "Re", "Re", "Re", "Re", "Re", "Re", "Re", "Re", "Re", "Re", "P", "P", "Re", "Re", "P", "P", "P", "P", "Re", "Re", "P", "P", "Re", "Re"], "cartesian_positions_angstrom": [[-6.521, 8.652, -15.178], [-4.528, 10.631, -15.126], [-1.223, 1.33, -14.921], [0.795, 3.326, -14.881], [-3.454, 5.573, -14.46], [-1.426, 7.525, -14.435], [-2.047, 10.173, -14.033], [-4.061, 8.152, -13.938], [-2.964, 3.111, -13.586], [-0.994, 5.071, -13.567], [1.3, 4.832, -13.132], [-0.142, 2.254, -13.017], [-3.8, 11.901, -12.955], [-5.802, 9.92, -12.786], [-2.584, 6.634, -12.469], [-4.536, 4.714, -12.479], [-3.501, 9.69, -12.123], [-5.634, 7.654, -12.022], [-1.441, 3.506, -11.778], [2.382, 4.035, -11.439], [-2.002, 9.631, -9.894], [-5.967, 9.815, -9.94], [-2.113, 6.827, -9.794], [2.023, 6.014, -9.728], [-0.085, 5.996, -8.405], [-4.021, 6.013, -8.332], [-4.012, 10.012, -8.317], [0.079, 1.958, -8.317], [0.017, 8.004, -7.043], [-4.032, 8.004, -7.013], [-0.013, -0.031, -6.997], [0.011, 4.01, -7.047], [-2.0, 8.001, -5.723], [-6.019, 7.999, -5.697], [1.989, 4.009, -5.715], [-1.989, 3.992, -5.732], [-2.001, 6.003, -4.164], [-6.003, 6.003, -4.164], [2.001, 2.001, -4.164], [2.001, 6.003, -4.164], [0.0, 6.003, -2.616], [-4.002, 6.003, -2.616], [-4.002, 10.005, -2.616], [0.0, 2.001, -2.616], [0.0, 8.004, -1.308], [-4.002, 8.004, -1.308], [0.0, 0.0, -1.308], [0.0, 4.002, -1.308], [-2.001, 8.004, 0.0], [-6.003, 8.004, 0.0], [2.001, 4.002, 0.0], [-2.001, 4.002, 0.0], [-2.001, 6.003, 1.549], [-6.003, 6.003, 1.549], [2.001, 2.001, 1.549], [2.001, 6.003, 1.549], [0.0, 6.003, 3.098], [-4.002, 6.003, 3.098], [-4.002, 10.005, 3.098], [0.0, 2.001, 3.098], [0.0, 8.004, 4.406], [-4.002, 8.004, 4.406], [0.0, 0.0, 4.406], [0.0, 4.002, 4.406], [-2.012, 8.014, 5.748], [-6.004, 8.026, 5.734], [2.02, 3.981, 5.712], [-2.011, 3.99, 5.658], [1.992, 6.013, 7.197], [-2.09, 5.936, 7.237], [-5.932, 10.02, 7.316], [-6.0, 6.047, 7.312], [-0.02, 5.922, 8.692], [-0.025, 2.129, 8.767], [-4.02, 5.92, 8.897], [-3.97, 9.984, 8.971], [0.019, 0.121, 9.962], [-3.134, 7.873, 9.974], [-0.674, 7.836, 9.935], [-0.068, 4.072, 10.154], [2.08, 4.563, 11.409], [-6.496, 8.718, 11.758], [-2.291, 4.578, 11.988], [-0.276, 6.711, 12.09], [-5.272, 5.633, 12.436], [-3.343, 7.624, 12.439], [-0.038, 4.386, 12.766], [-2.074, 2.389, 12.929], [0.282, 2.038, 12.998], [2.848, 3.484, 13.125], [-4.912, 9.189, 13.546], [-6.869, 7.216, 13.581], [-1.816, 6.135, 13.908], [-3.802, 4.145, 14.0], [-2.447, 8.763, 14.412], [-4.402, 6.729, 14.434], [1.35, 2.975, 14.868], [-0.644, 0.964, 14.904], [0.659, 5.665, 15.107], [-1.322, 3.671, 15.155], [-4.133, 10.439, 15.854], [-6.11, 8.435, 15.798], [-5.724, 6.039, 16.23], [-3.704, 8.033, 16.244], [-1.077, 7.413, 16.397], [-3.081, 5.408, 16.422], [1.696, 4.64, 16.985], [-0.319, 2.645, 17.039], [-2.893, 3.218, 17.114], [-0.909, 5.245, 17.156], [-0.15, 0.469, 17.803], [1.852, 2.479, 17.79], [-3.569, 9.895, 18.09], [-5.578, 7.902, 18.085], [-5.087, 5.41, 18.361], [-3.087, 7.414, 18.373], [-1.895, 2.216, 18.999], [0.114, 4.219, 19.011], [-0.577, 6.907, 19.223], [-2.577, 4.898, 19.224], [-6.758, 7.082, 19.902], [-4.756, 9.082, 19.903], [2.562, 3.765, 20.12], [0.56, 1.771, 20.118], [-2.249, 8.576, 20.758], [-4.242, 6.565, 20.751], [-3.754, 4.08, 21.044], [-1.764, 6.088, 21.035], [0.818, 5.507, 21.33], [-1.182, 3.511, 21.333], [-4.444, 10.768, 22.007], [-6.418, 8.745, 21.96], [-1.008, 1.338, 22.082], [0.979, 3.352, 22.146], [-6.254, 6.578, 22.706], [-4.253, 8.581, 22.724], [-1.623, 7.94, 22.888], [-3.624, 5.959, 22.879], [-3.222, 3.548, 23.331], [-1.217, 5.529, 23.278]]}}, {"contact_face": "(001)", "contact_strains_percent": [2.4, -3.9], "area_angstrom2": 64.1, "formula": "Ga16In16P54Re36", "electron_barrier_eV": 0.96, "hole_barrier_eV": 0.77, "interface_energy_J_per_m2": 1.21, "rough_electron_barriers_at_the_semiconductors_upper_and_lower_faces_from_the_field_in_its_middle_eV": [0.79, 1.13], "k_mesh": [4, 4, 1], "largest_force_eV_per_angstrom": 0.1, "relaxation_settled": true, "thickest_mixed_layer_angstrom": 0.0, "contact_atoms": 56, "contact_atoms_over_3.6_angstrom_from_the_semiconductors": 32, "structure_from_the_learned_potential": {"lattice_angstrom": [[8.004, 0.0, 0.0], [0.0, 8.004, 0.0], [0.972, -2.427, 35.623]], "species": ["P", "P", "P", "P", "Re", "Re", "Re", "Re", "Re", "Re", "Re", "Re", "P", "P", "Re", "Re", "P", "P", "Re", "Re", "P", "P", "In", "In", "In", "In", "P", "P", "P", "P", "Ga", "Ga", "Ga", "Ga", "P", "P", "P", "P", "In", "In", "In", "In", "P", "P", "P", "P", "Ga", "Ga", "Ga", "Ga", "P", "P", "P", "P", "In", "In", "In", "In", "P", "P", "P", "P", "Ga", "Ga", "Ga", "Ga", "P", "P", "P", "P", "In", "In", "In", "In", "P", "P", "P", "P", "Ga", "Ga", "Ga", "Ga", "P", "P", "P", "P", "P", "P", "P", "P", "Re", "Re", "Re", "Re", "Re", "Re", "Re", "Re", "P", "P", "P", "P", "Re", "Re", "Re", "Re", "Re", "Re", "Re", "Re", "P", "P", "P", "P", "Re", "Re", "Re", "Re", "Re", "Re", "Re", "Re"], "cartesian_positions_angstrom": [[4.869, 2.288, -15.259], [0.867, 6.29, -15.259], [2.922, 4.211, -15.231], [6.925, 0.209, -15.231], [0.566, 1.959, -14.992], [4.568, 5.961, -14.992], [2.598, 7.924, -14.966], [6.6, 3.922, -14.966], [0.916, 4.283, -13.637], [4.918, 0.28, -13.637], [6.879, 6.224, -13.642], [2.877, 2.222, -13.642], [6.611, 1.995, -13.34], [2.609, 5.997, -13.34], [4.693, 5.927, -12.298], [0.691, 1.925, -12.298], [4.251, 3.631, -12.253], [0.249, 7.633, -12.253], [6.598, 3.984, -12.14], [2.596, 7.986, -12.14], [0.826, 4.083, -11.262], [4.828, 0.081, -11.262], [2.024, 6.183, -10.003], [6.026, 2.181, -10.003], [6.097, 5.787, -9.855], [2.095, 1.785, -9.855], [0.003, 1.958, -8.347], [4.005, 5.96, -8.347], [4.062, 2.058, -8.321], [0.06, 6.06, -8.322], [-0.016, 0.022, -6.987], [0.02, 3.992, -7.063], [4.022, 7.994, -7.063], [3.986, 4.024, -6.988], [5.986, -0.002, -5.704], [6.022, 4.004, -5.723], [2.02, 8.006, -5.723], [1.984, 4.0, -5.704], [6.003, 6.003, -4.164], [6.003, 2.001, -4.164], [2.001, 6.003, -4.164], [2.001, 2.001, -4.164], [8.004, 6.003, -2.616], [0.0, 2.001, -2.616], [4.002, 6.003, -2.616], [4.002, 2.001, -2.616], [0.0, 0.0, -1.308], [0.0, 4.002, -1.308], [4.002, 8.004, -1.308], [4.002, 4.002, -1.308], [6.003, 0.0, 0.0], [6.003, 4.002, 0.0], [2.001, 8.004, 0.0], [2.001, 4.002, 0.0], [6.003, 6.003, 1.549], [6.003, 2.001, 1.549], [2.001, 6.003, 1.549], [2.001, 2.001, 1.549], [8.004, 6.003, 3.098], [0.0, 2.001, 3.098], [4.002, 6.003, 3.098], [4.002, 2.001, 3.098], [0.0, 0.0, 4.406], [0.0, 4.002, 4.406], [4.002, 8.004, 4.406], [4.002, 4.002, 4.406], [6.004, -0.051, 5.715], [6.003, 4.04, 5.718], [2.001, 8.043, 5.717], [2.002, 3.95, 5.715], [2.027, 5.996, 7.171], [6.029, 1.994, 7.172], [1.965, 1.999, 7.352], [5.967, 6.001, 7.352], [0.086, 5.998, 8.793], [4.087, 1.997, 8.794], [3.898, 6.025, 8.851], [7.901, 2.023, 8.852], [4.242, 3.972, 10.097], [0.24, 7.973, 10.096], [0.077, 4.091, 10.241], [4.079, 0.089, 10.241], [6.108, 4.672, 11.454], [2.106, 0.67, 11.454], [0.999, 2.601, 11.93], [5.001, 6.603, 11.93], [1.492, 5.53, 12.413], [5.494, 1.528, 12.413], [3.568, 3.535, 12.435], [7.57, 7.537, 12.435], [7.594, 1.608, 13.53], [3.592, 5.61, 13.53], [1.652, 7.636, 13.547], [5.654, 3.633, 13.547], [1.718, 3.663, 14.061], [5.72, 7.665, 14.061], [7.757, 5.715, 14.133], [3.755, 1.713, 14.133], [7.618, 3.588, 15.184], [3.616, 7.59, 15.184], [1.63, 1.572, 15.205], [5.632, 5.574, 15.205], [3.934, 3.914, 15.652], [1.932, 5.897, 15.688], [5.934, 1.895, 15.688], [7.936, 7.916, 15.652], [1.522, 3.486, 16.906], [7.532, 5.494, 16.927], [3.53, 1.492, 16.927], [5.525, 7.488, 16.906], [3.869, 5.833, 17.367], [1.863, 7.83, 17.354], [5.865, 3.828, 17.354], [7.871, 1.831, 17.367], [3.808, 3.777, 18.436], [1.815, 5.776, 18.446], [5.817, 1.774, 18.446], [7.81, 7.779, 18.436], [1.839, 1.804, 19.183], [7.829, 3.786, 19.163], [3.827, 7.788, 19.163], [5.841, 5.806, 19.183]]}, "structure_relaxed_in_r2scan": {"lattice_angstrom": [[8.004, 0.0, 0.0], [0.0, 8.004, 0.0], [0.984, -2.467, 35.649]], "species": ["P", "P", "P", "P", "Re", "Re", "Re", "Re", "Re", "Re", "Re", "Re", "P", "P", "Re", "Re", "P", "P", "Re", "Re", "P", "P", "In", "In", "In", "In", "P", "P", "P", "P", "Ga", "Ga", "Ga", "Ga", "P", "P", "P", "P", "In", "In", "In", "In", "P", "P", "P", "P", "Ga", "Ga", "Ga", "Ga", "P", "P", "P", "P", "In", "In", "In", "In", "P", "P", "P", "P", "Ga", "Ga", "Ga", "Ga", "P", "P", "P", "P", "In", "In", "In", "In", "P", "P", "P", "P", "Ga", "Ga", "Ga", "Ga", "P", "P", "P", "P", "P", "P", "P", "P", "Re", "Re", "Re", "Re", "Re", "Re", "Re", "Re", "P", "P", "P", "P", "Re", "Re", "Re", "Re", "Re", "Re", "Re", "Re", "P", "P", "P", "P", "Re", "Re", "Re", "Re", "Re", "Re", "Re", "Re"], "cartesian_positions_angstrom": [[4.828, 2.271, -15.243], [0.826, 6.273, -15.243], [2.892, 4.21, -15.217], [6.894, 0.208, -15.217], [0.534, 1.97, -15.005], [4.536, 5.973, -15.005], [2.564, 7.928, -14.967], [6.566, 3.926, -14.967], [0.881, 4.276, -13.667], [4.883, 0.274, -13.667], [6.86, 6.238, -13.663], [2.858, 2.236, -13.663], [6.606, 2.005, -13.355], [2.604, 6.007, -13.355], [4.692, 5.922, -12.303], [0.69, 1.92, -12.303], [4.228, 3.632, -12.285], [0.226, 7.634, -12.285], [6.592, 3.999, -12.148], [2.59, 8.001, -12.148], [0.843, 4.094, -11.297], [4.845, 0.092, -11.297], [2.058, 6.204, -10.008], [6.06, 2.202, -10.008], [6.079, 5.71, -9.849], [2.077, 1.708, -9.849], [0.011, 1.956, -8.339], [4.013, 5.958, -8.339], [4.07, 2.046, -8.344], [0.068, 6.049, -8.344], [-0.014, 0.002, -6.994], [0.03, 3.999, -7.064], [4.032, 8.001, -7.064], [3.988, 4.004, -6.994], [5.995, -0.001, -5.703], [6.025, 4.003, -5.725], [2.023, 8.005, -5.725], [1.992, 4.001, -5.703], [6.003, 6.003, -4.164], [6.003, 2.001, -4.164], [2.001, 6.003, -4.164], [2.001, 2.001, -4.164], [8.004, 6.003, -2.616], [0.0, 2.001, -2.616], [4.002, 6.003, -2.616], [4.002, 2.001, -2.616], [0.0, 0.0, -1.308], [0.0, 4.002, -1.308], [4.002, 8.004, -1.308], [4.002, 4.002, -1.308], [6.003, 0.0, 0.0], [6.003, 4.002, 0.0], [2.001, 8.004, 0.0], [2.001, 4.002, 0.0], [6.003, 6.003, 1.549], [6.003, 2.001, 1.549], [2.001, 6.003, 1.549], [2.001, 2.001, 1.549], [8.004, 6.003, 3.098], [0.0, 2.001, 3.098], [4.002, 6.003, 3.098], [4.002, 2.001, 3.098], [0.0, 0.0, 4.406], [0.0, 4.002, 4.406], [4.002, 8.004, 4.406], [4.002, 4.002, 4.406], [6.004, -0.029, 5.723], [6.004, 4.059, 5.717], [2.002, 8.062, 5.717], [2.002, 3.972, 5.723], [2.019, 6.022, 7.177], [6.021, 2.019, 7.178], [1.978, 2.016, 7.356], [5.98, 6.018, 7.355], [0.09, 6.023, 8.811], [4.091, 2.021, 8.812], [3.904, 6.061, 8.852], [7.907, 2.058, 8.853], [4.241, 4.015, 10.088], [0.239, 8.016, 10.088], [0.074, 4.109, 10.263], [4.076, 0.107, 10.263], [6.096, 4.662, 11.46], [2.094, 0.66, 11.46], [1.036, 2.599, 11.942], [5.038, 6.601, 11.943], [1.49, 5.507, 12.405], [5.492, 1.506, 12.405], [3.559, 3.492, 12.425], [7.561, 7.494, 12.425], [7.599, 1.586, 13.534], [3.597, 5.588, 13.534], [1.632, 7.611, 13.578], [5.634, 3.609, 13.578], [1.74, 3.66, 14.11], [5.742, 7.662, 14.11], [7.768, 5.689, 14.178], [3.766, 1.687, 14.178], [7.6, 3.547, 15.138], [3.597, 7.549, 15.138], [1.611, 1.538, 15.171], [5.613, 5.54, 15.171], [3.955, 3.899, 15.683], [1.957, 5.892, 15.711], [5.959, 1.89, 15.711], [7.957, 7.901, 15.683], [1.534, 3.46, 16.931], [7.531, 5.475, 16.934], [3.529, 1.473, 16.934], [5.536, 7.462, 16.931], [3.87, 5.814, 17.397], [1.872, 7.804, 17.412], [5.874, 3.802, 17.412], [7.872, 1.812, 17.397], [3.793, 3.737, 18.454], [1.798, 5.728, 18.466], [5.8, 1.726, 18.466], [7.795, 7.739, 18.454], [1.82, 1.763, 19.199], [7.836, 3.782, 19.148], [3.834, 7.784, 19.148], [5.822, 5.765, 19.199]]}}, {"contact_face": "(001)", "contact_strains_percent": [2.6, -4.2], "area_angstrom2": 96.1, "formula": "Ga24In25P94Re78", "electron_barrier_eV": 0.85, "hole_barrier_eV": 0.89, "interface_energy_J_per_m2": 1.53, "k_mesh": [4, 4, 1], "largest_force_eV_per_angstrom": 0.072, "relaxation_settled": true, "thickest_mixed_layer_angstrom": 0.0, "contact_atoms": 120, "contact_atoms_over_3.6_angstrom_from_the_semiconductors": 81, "structure_from_the_learned_potential": {"lattice_angstrom": [[4.002, 8.004, 0.0], [-8.004, 8.004, 0.0], [1.884, -3.141, 41.511]], "species": ["P", "P", "P", "P", "P", "P", "Re", "Re", "Re", "Re", "Re", "Re", "Re", "Re", "Re", "Re", "Re", "Re", "P", "P", "P", "P", "P", "P", "P", "P", "P", "P", "In", "In", "In", "In", "In", "In", "P", "P", "P", "P", "P", "P", "Ga", "Ga", "Ga", "Ga", "Ga", "Ga", "P", "P", "P", "P", "P", "P", "In", "In", "In", "In", "In", "In", "P", "P", "P", "P", "P", "P", "Ga", "Ga", "Ga", "Ga", "Ga", "Ga", "P", "P", "P", "P", "P", "P", "In", "In", "In", "In", "In", "In", "P", "P", "P", "P", "P", "P", "Ga", "Ga", "Ga", "Ga", "Ga", "Ga", "P", "P", "P", "P", "P", "P", "In", "In", "In", "In", "In", "In", "P", "P", "P", "P", "P", "P", "Ga", "Ga", "Ga", "Ga", "Ga", "Ga", "P", "P", "In", "P", "P", "P", "P", "Re", "Re", "Re", "Re", "Re", "P", "Re", "P", "P", "P", "P", "P", "Re", "Re", "Re", "Re", "Re", "Re", "Re", "Re", "Re", "Re", "Re", "Re", "P", "P", "P", "P", "P", "P", "Re", "Re", "Re", "Re", "Re", "Re", "Re", "Re", "Re", "Re", "Re", "Re", "P", "P", "P", "P", "P", "P", "Re", "Re", "Re", "Re", "Re", "Re", "Re", "Re", "Re", "Re", "Re", "Re", "P", "P", "P", "P", "P", "P", "Re", "Re", "Re", "Re", "Re", "Re", "Re", "Re", "Re", "Re", "Re", "Re", "P", "P", "P", "P", "P", "P", "Re", "Re", "Re", "Re", "Re", "Re", "Re", "Re", "Re", "Re", "Re", "Re"], "cartesian_positions_angstrom": [[-3.852, 11.535, -15.254], [-1.846, 3.544, -15.25], [-0.5, 6.215, -15.249], [-2.524, 14.174, -15.225], [-5.147, 8.841, -15.074], [0.885, 8.851, -14.981], [-2.378, 5.489, -14.097], [-5.723, 10.85, -14.04], [-7.05, 8.115, -14.031], [-1.074, 8.141, -14.026], [-4.374, 13.422, -13.986], [0.326, 10.882, -13.949], [-4.619, 6.826, -13.33], [-3.396, 9.386, -13.316], [1.299, 6.838, -13.298], [2.689, 9.286, -13.236], [-1.967, 12.102, -13.208], [-0.021, 4.047, -13.165], [-0.871, 6.264, -12.354], [-2.752, 14.305, -12.329], [0.82, 1.91, -12.313], [-1.309, 9.942, -12.306], [-4.071, 11.376, -12.208], [-3.916, 4.835, -12.22], [1.948, 4.886, -12.184], [-2.015, 3.194, -12.076], [-3.939, 8.062, -11.506], [2.085, 7.964, -11.427], [-6.01, 9.461, -9.993], [-2.005, 6.577, -10.008], [-6.092, 6.564, -9.827], [-1.914, 9.536, -9.82], [1.914, 9.996, -9.767], [2.106, 5.954, -9.772], [-4.016, 10.05, -8.44], [-3.994, 5.988, -8.451], [-0.036, 6.023, -8.388], [0.034, 1.992, -8.364], [-3.957, 13.98, -8.211], [-0.032, 10.025, -8.204], [-4.002, 4.07, -7.018], [-3.998, 8.013, -7.104], [-3.992, 11.954, -7.002], [-0.014, 0.026, -6.982], [-0.002, 4.01, -7.063], [0.018, 7.978, -6.979], [-1.993, 12.006, -5.704], [-5.978, 8.009, -5.736], [-6.014, 11.999, -5.725], [2.003, 8.002, -5.688], [-1.989, 4.012, -5.726], [-2.021, 7.997, -5.735], [-2.001, 10.005, -4.164], [-6.003, 6.003, -4.164], [-6.003, 10.005, -4.164], [2.001, 6.003, -4.164], [-2.001, 2.001, -4.164], [-2.001, 6.003, -4.164], [0.0, 10.005, -2.616], [-4.002, 6.003, -2.616], [-4.002, 10.005, -2.616], [-4.002, 14.007, -2.616], [0.0, 2.001, -2.616], [0.0, 6.003, -2.616], [-4.002, 4.002, -1.308], [-4.002, 8.004, -1.308], [-4.002, 12.006, -1.308], [0.0, 0.0, -1.308], [0.0, 4.002, -1.308], [0.0, 8.004, -1.308], [-2.001, 12.006, 0.0], [-6.003, 8.004, 0.0], [-6.003, 12.006, 0.0], [2.001, 8.004, 0.0], [-2.001, 4.002, 0.0], [-2.001, 8.004, 0.0], [-2.001, 10.005, 1.549], [-6.003, 6.003, 1.549], [-6.003, 10.005, 1.549], [2.001, 6.003, 1.549], [-2.001, 2.001, 1.549], [-2.001, 6.003, 1.549], [0.0, 10.005, 3.098], [-4.002, 6.003, 3.098], [-4.002, 10.005, 3.098], [-4.002, 14.007, 3.098], [0.0, 2.001, 3.098], [0.0, 6.003, 3.098], [-4.002, 4.002, 4.406], [-4.002, 8.004, 4.406], [-4.002, 12.006, 4.406], [0.0, 0.0, 4.406], [0.0, 4.002, 4.406], [0.0, 8.004, 4.406], [-1.999, 11.984, 5.695], [-5.999, 8.023, 5.715], [-5.996, 12.029, 5.724], [1.996, 8.0, 5.751], [-2.005, 3.927, 5.716], [-2.002, 8.024, 5.693], [-1.982, 5.983, 7.151], [-2.098, 13.995, 7.208], [-5.94, 10.034, 7.269], [-1.95, 10.001, 7.272], [2.016, 6.004, 7.318], [1.929, 9.972, 7.364], [-4.03, 5.938, 8.617], [0.042, 1.923, 8.788], [-0.055, 6.01, 8.796], [-3.919, 10.19, 8.824], [-3.987, 14.026, 8.942], [-0.085, 9.908, 9.004], [-4.016, 7.991, 9.759], [-0.177, 3.94, 9.958], [-4.05, 4.102, 10.153], [-7.881, 8.029, 10.27], [0.014, 7.848, 10.374], [-3.764, 12.123, 10.418], [-2.102, 3.444, 11.184], [-5.736, 8.534, 11.201], [-2.468, 7.565, 11.831], [0.882, 4.903, 11.949], [2.416, 7.941, 12.016], [-1.209, 13.092, 12.034], [-2.428, 10.24, 12.082], [0.255, 7.074, 12.851], [-3.239, 12.288, 12.944], [-4.598, 9.736, 13.028], [1.606, 9.878, 13.03], [-5.786, 7.12, 13.08], [-5.533, 11.904, 13.118], [-1.174, 4.424, 13.127], [-0.337, 9.106, 14.085], [-3.718, 14.343, 14.148], [-1.699, 6.426, 14.175], [-3.113, 3.788, 14.275], [-6.458, 9.116, 14.304], [2.324, 7.675, 14.462], [-2.418, 10.295, 14.492], [-1.096, 12.968, 14.488], [-3.755, 7.623, 14.542], [0.934, 4.98, 14.568], [-0.436, 2.362, 14.581], [0.028, 7.22, 15.739], [1.334, 9.846, 15.824], [-3.303, 12.481, 15.833], [-4.641, 9.795, 15.845], [-6.022, 7.168, 15.848], [-1.333, 4.532, 15.867], [1.445, 3.112, 16.127], [2.722, 5.679, 16.139], [-3.329, 5.724, 16.192], [-0.657, 11.027, 16.204], [-1.962, 8.39, 16.198], [0.025, 0.383, 16.231], [-0.444, 2.362, 17.34], [0.861, 5.026, 17.354], [-3.821, 7.668, 17.354], [2.178, 7.624, 17.334], [-2.487, 10.313, 17.38], [-1.166, 12.973, 17.349], [-2.827, 3.653, 18.104], [-1.491, 6.334, 18.092], [-6.163, 8.989, 18.11], [-0.154, 8.985, 18.083], [-4.829, 11.658, 18.091], [-3.497, 14.325, 18.094], [-0.963, 4.378, 19.22], [0.374, 7.039, 19.22], [-4.303, 9.714, 19.238], [1.706, 9.705, 19.219], [-2.97, 12.375, 19.23], [-5.635, 7.034, 19.228], [1.008, 3.176, 19.605], [2.339, 5.838, 19.608], [-2.333, 8.506, 19.612], [-0.332, 0.496, 19.605], [-0.996, 11.169, 19.614], [-3.658, 5.836, 19.609], [-2.704, 3.608, 20.905], [-1.371, 6.281, 20.905], [-6.046, 8.946, 20.909], [-0.04, 8.944, 20.901], [-4.704, 11.614, 20.908], [-3.374, 14.281, 20.909], [-0.734, 2.398, 21.273], [0.598, 5.074, 21.286], [-4.078, 7.736, 21.284], [1.925, 7.736, 21.286], [-2.74, 10.404, 21.285], [-1.404, 13.072, 21.28], [1.123, 3.124, 22.417], [2.456, 5.793, 22.431], [-2.217, 8.458, 22.42], [-0.216, 0.451, 22.418], [-0.877, 11.123, 22.419], [-3.548, 5.789, 22.422], [-1.198, 4.475, 23.16], [0.12, 7.129, 23.169], [-4.549, 9.795, 23.166], [1.455, 9.782, 23.161], [-3.2, 12.467, 23.164], [-5.894, 7.114, 23.172], [-3.068, 3.744, 24.274], [-1.732, 6.411, 24.317], [-6.404, 9.067, 24.286], [-0.408, 9.079, 24.274], [-5.069, 11.758, 24.28], [-3.736, 14.388, 24.332], [-0.372, 2.268, 24.647], [0.977, 4.964, 24.689], [-3.714, 7.598, 24.681], [2.302, 7.588, 24.702], [-2.378, 10.273, 24.685], [-1.033, 12.95, 24.691], [-1.321, 4.496, 25.966], [0.019, 7.2, 26.009], [-4.678, 9.822, 25.984], [1.318, 9.808, 25.971], [-3.329, 12.476, 25.998], [-6.006, 7.179, 26.005]]}, "structure_relaxed_in_r2scan": {"lattice_angstrom": [[4.002, 8.004, 0.0], [-8.004, 8.004, 0.0], [1.888, -3.116, 41.522]], "species": ["P", "P", "P", "P", "P", "P", "Re", "Re", "Re", "Re", "Re", "Re", "Re", "Re", "Re", "Re", "Re", "Re", "P", "P", "P", "P", "P", "P", "P", "P", "P", "P", "In", "In", "In", "In", "In", "In", "P", "P", "P", "P", "P", "P", "Ga", "Ga", "Ga", "Ga", "Ga", "Ga", "P", "P", "P", "P", "P", "P", "In", "In", "In", "In", "In", "In", "P", "P", "P", "P", "P", "P", "Ga", "Ga", "Ga", "Ga", "Ga", "Ga", "P", "P", "P", "P", "P", "P", "In", "In", "In", "In", "In", "In", "P", "P", "P", "P", "P", "P", "Ga", "Ga", "Ga", "Ga", "Ga", "Ga", "P", "P", "P", "P", "P", "P", "In", "In", "In", "In", "In", "In", "P", "P", "P", "P", "P", "P", "Ga", "Ga", "Ga", "Ga", "Ga", "Ga", "P", "P", "In", "P", "P", "P", "P", "Re", "Re", "Re", "Re", "Re", "P", "Re", "P", "P", "P", "P", "P", "Re", "Re", "Re", "Re", "Re", "Re", "Re", "Re", "Re", "Re", "Re", "Re", "P", "P", "P", "P", "P", "P", "Re", "Re", "Re", "Re", "Re", "Re", "Re", "Re", "Re", "Re", "Re", "Re", "P", "P", "P", "P", "P", "P", "Re", "Re", "Re", "Re", "Re", "Re", "Re", "Re", "Re", "Re", "Re", "Re", "P", "P", "P", "P", "P", "P", "Re", "Re", "Re", "Re", "Re", "Re", "Re", "Re", "Re", "Re", "Re", "Re", "P", "P", "P", "P", "P", "P", "Re", "Re", "Re", "Re", "Re", "Re", "Re", "Re", "Re", "Re", "Re", "Re"], "cartesian_positions_angstrom": [[-3.851, 11.547, -15.248], [-1.847, 3.534, -15.239], [-0.488, 6.187, -15.245], [-2.526, 14.177, -15.245], [-5.149, 8.848, -15.125], [0.864, 8.826, -15.042], [-2.382, 5.484, -14.105], [-5.723, 10.858, -14.051], [-7.049, 8.132, -14.042], [-1.097, 8.135, -14.039], [-4.383, 13.453, -14.015], [0.308, 10.859, -13.994], [-4.619, 6.79, -13.334], [-3.4, 9.305, -13.298], [1.292, 6.826, -13.334], [2.69, 9.289, -13.258], [-1.983, 12.088, -13.212], [-0.018, 4.066, -13.22], [-0.906, 6.285, -12.356], [-2.799, 14.343, -12.339], [0.794, 1.943, -12.291], [-1.325, 9.934, -12.285], [-4.057, 11.291, -12.177], [-3.931, 4.797, -12.227], [1.974, 4.877, -12.213], [-2.007, 3.217, -12.078], [-3.964, 8.01, -11.499], [2.059, 7.967, -11.436], [-6.079, 9.482, -9.953], [-1.932, 6.606, -9.947], [-6.103, 6.616, -9.81], [-1.885, 9.507, -9.78], [1.904, 10.023, -9.777], [2.126, 5.912, -9.798], [-4.023, 10.048, -8.471], [-3.981, 5.975, -8.487], [0.02, 6.008, -8.37], [-0.006, 1.996, -8.338], [-3.958, 13.982, -8.21], [-0.014, 10.025, -8.182], [-4.002, 4.08, -7.021], [-4.001, 8.004, -7.129], [-3.981, 11.944, -7.017], [-0.025, 0.018, -6.973], [0.004, 4.007, -7.042], [0.03, 7.972, -6.973], [-1.992, 12.007, -5.707], [-5.979, 8.009, -5.739], [-5.999, 12.0, -5.725], [2.003, 8.002, -5.671], [-1.992, 4.014, -5.722], [-2.022, 7.997, -5.741], [-2.001, 10.005, -4.164], [-6.003, 6.003, -4.164], [-6.003, 10.005, -4.164], [2.001, 6.003, -4.164], [-2.001, 2.001, -4.164], [-2.001, 6.003, -4.164], [0.0, 10.005, -2.616], [-4.002, 6.003, -2.616], [-4.002, 10.005, -2.616], [-4.002, 14.007, -2.616], [0.0, 2.001, -2.616], [0.0, 6.003, -2.616], [-4.002, 4.002, -1.308], [-4.002, 8.004, -1.308], [-4.002, 12.006, -1.308], [0.0, 0.0, -1.308], [0.0, 4.002, -1.308], [0.0, 8.004, -1.308], [-2.001, 12.006, 0.0], [-6.003, 8.004, 0.0], [-6.003, 12.006, 0.0], [2.001, 8.004, 0.0], [-2.001, 4.002, 0.0], [-2.001, 8.004, 0.0], [-2.001, 10.005, 1.549], [-6.003, 6.003, 1.549], [-6.003, 10.005, 1.549], [2.001, 6.003, 1.549], [-2.001, 2.001, 1.549], [-2.001, 6.003, 1.549], [0.0, 10.005, 3.098], [-4.002, 6.003, 3.098], [-4.002, 10.005, 3.098], [-4.002, 14.007, 3.098], [0.0, 2.001, 3.098], [0.0, 6.003, 3.098], [-4.002, 4.002, 4.406], [-4.002, 8.004, 4.406], [-4.002, 12.006, 4.406], [0.0, 0.0, 4.406], [0.0, 4.002, 4.406], [0.0, 8.004, 4.406], [-2.007, 11.987, 5.682], [-6.002, 8.031, 5.712], [-6.0, 12.03, 5.729], [1.988, 7.998, 5.753], [-2.01, 3.918, 5.71], [-2.006, 8.018, 5.694], [-2.014, 5.967, 7.149], [-2.13, 13.997, 7.194], [-5.936, 10.034, 7.282], [-1.973, 10.01, 7.263], [1.996, 6.001, 7.335], [1.898, 9.967, 7.372], [-4.066, 5.923, 8.597], [0.022, 1.946, 8.785], [-0.091, 5.983, 8.803], [-3.922, 10.19, 8.839], [-4.002, 14.065, 8.94], [-0.124, 9.891, 9.002], [-4.005, 7.977, 9.737], [-0.289, 3.931, 9.97], [-4.081, 4.087, 10.109], [-7.873, 8.068, 10.26], [-0.143, 7.812, 10.384], [-3.778, 12.159, 10.416], [-2.176, 3.451, 11.188], [-5.732, 8.516, 11.179], [-2.553, 7.474, 11.861], [0.925, 4.923, 11.975], [2.46, 7.942, 12.068], [-1.173, 13.123, 12.012], [-2.392, 10.212, 12.13], [0.288, 7.066, 12.886], [-3.174, 12.303, 12.951], [-4.573, 9.711, 13.018], [1.625, 9.876, 13.043], [-5.832, 7.093, 13.07], [-5.468, 11.867, 13.163], [-1.164, 4.442, 13.114], [-0.326, 9.124, 14.079], [-3.722, 14.318, 14.159], [-1.687, 6.439, 14.174], [-3.122, 3.798, 14.206], [-6.419, 9.111, 14.315], [2.328, 7.681, 14.505], [-2.434, 10.317, 14.549], [-1.093, 12.984, 14.515], [-3.754, 7.638, 14.56], [0.963, 4.99, 14.551], [-0.425, 2.382, 14.606], [0.048, 7.22, 15.758], [1.347, 9.868, 15.838], [-3.297, 12.508, 15.842], [-4.642, 9.783, 15.866], [-6.004, 7.207, 15.86], [-1.313, 4.541, 15.858], [1.434, 3.097, 16.151], [2.714, 5.701, 16.169], [-3.323, 5.734, 16.163], [-0.655, 11.041, 16.177], [-1.971, 8.389, 16.155], [0.024, 0.404, 16.204], [-0.455, 2.363, 17.363], [0.855, 5.024, 17.36], [-3.823, 7.669, 17.357], [2.186, 7.656, 17.348], [-2.478, 10.321, 17.375], [-1.161, 12.986, 17.344], [-2.825, 3.671, 18.103], [-1.493, 6.344, 18.093], [-6.167, 9.012, 18.122], [-0.151, 9.003, 18.083], [-4.823, 11.665, 18.084], [-3.495, 14.349, 18.103], [-0.955, 4.386, 19.237], [0.373, 7.054, 19.234], [-4.292, 9.726, 19.248], [1.71, 9.72, 19.224], [-2.962, 12.39, 19.229], [-5.621, 7.05, 19.24], [1.019, 3.19, 19.606], [2.346, 5.849, 19.602], [-2.32, 8.52, 19.606], [-0.326, 0.51, 19.605], [-0.985, 11.189, 19.601], [-3.648, 5.845, 19.605], [-2.672, 3.61, 20.909], [-1.344, 6.279, 20.904], [-6.015, 8.943, 20.913], [-0.013, 8.948, 20.899], [-4.674, 11.62, 20.908], [-3.346, 14.283, 20.911], [-0.7, 2.407, 21.28], [0.631, 5.083, 21.282], [-4.042, 7.737, 21.279], [1.958, 7.742, 21.281], [-2.704, 10.409, 21.276], [-1.373, 13.077, 21.274], [1.163, 3.132, 22.429], [2.495, 5.793, 22.435], [-2.178, 8.458, 22.425], [-0.179, 0.452, 22.427], [-0.84, 11.128, 22.426], [-3.511, 5.786, 22.429], [-1.162, 4.469, 23.161], [0.163, 7.125, 23.176], [-4.505, 9.794, 23.162], [1.497, 9.781, 23.16], [-3.167, 12.473, 23.166], [-5.846, 7.116, 23.168], [-3.042, 3.748, 24.261], [-1.701, 6.412, 24.306], [-6.372, 9.076, 24.284], [-0.374, 9.084, 24.285], [-5.044, 11.762, 24.265], [-3.705, 14.407, 24.321], [-0.342, 2.256, 24.65], [1.008, 4.96, 24.694], [-3.677, 7.599, 24.674], [2.326, 7.596, 24.702], [-2.344, 10.267, 24.67], [-0.999, 12.949, 24.682], [-1.319, 4.501, 25.976], [0.021, 7.224, 26.023], [-4.655, 9.836, 25.977], [1.326, 9.824, 25.978], [-3.312, 12.493, 26.008], [-5.997, 7.21, 26.007]]}}], "notes_on_the_results": {"notes": ["the search could add or remove atoms at the chemical potentials given, as if from a reservoir, and the interface energy includes what that gained; had the two crystals been their only source, with pure elements left over or the alloy's proportions shifted, the same cells would give 1.48 J/m², or less if those elements reacted in turn", "along (001) this ordered alloy is a stack of pure planes, and the search tried only three of each face's four endings, so which parent compound's layer meets the contact, and a surplus of up to a plane, may come from that limit or from only a slight preference"]}, "run_times": ["structure search with the learned potential PET-MAD, 3 runs (122 to 221 atoms): 595 to 1,388 s each on 16 vCPUs (AMD EPYC, Intel Xeon).", "r²SCAN relaxation in our DFT code, 3 runs (122 to 221 atoms): 119 to 604 s each on 16 vCPUs (AMD EPYC, Intel Xeon).", "r²SCAN single point in our DFT code (140 atoms): 694 s on 16 vCPUs (AMD EPYC).", "r²SCAN single point in our DFT code (122 atoms): 166 s on 16 vCPUs (AMD EPYC).", "r²SCAN single point in our DFT code (221 atoms): 258 s on 60 vCPUs (AMD EPYC)."]}